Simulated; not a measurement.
{"formula": "WCrSi2", "space_group": "P4mm", "property": "electric field gradients and quadrupole couplings", "method": {"name": "r²SCAN", "program": "dft", "known_error": "In our tests on 74 crystals, 83 quadrupole couplings of various elements lay typically 10% from the measured ones, and within 25% four times in five, though small ones can be far off."}, "notes": ["The gradients are for atoms at rest. Vzz is the tensor's principal value of largest size. A coupling is the size of eQVzz/h, for the isotope's tabulated quadrupole moment Q (Stone, IAEA, INDC(NDS)-0833, 2021). A site's number counts its element's sites in the structure's order.", "Spin–orbit coupling is left out, which can move the gradients at and beside W. In our tests it moved some heavy elements' by next to nothing, and Bi's in Bi₂Se₃ by over half.", "We haven't compared a gradient at W with measurement, so the known error doesn't cover it.", "The remaining notes are on the crystal's structure and ground state.", "r²SCAN puts the magnetic metals Cr, Fe and Co too low in energy beside many of their compounds, so one that has been made can seem unstable, most of all where that element is among its competing phases."], "caution": "Some of these results are doubtful; see the notes after them.", "values": {"sites": {"W": {"Vzz_1e21_V_per_m2": 0.15, "asymmetry": 0.0}, "Cr": {"Vzz_1e21_V_per_m2": -2.61, "asymmetry": 0.0, "Vzz_axis": "along c (towards a neighbouring Si)", "isotope": "53Cr", "quadrupole_coupling_size_MHz": 9.48, "highest_NQR_line_MHz": 4.74}, "Si1": {"Vzz_1e21_V_per_m2": -2.38, "asymmetry": 0.0}, "Si2": {"Vzz_1e21_V_per_m2": -1.96, "asymmetry": 0.0}}}, "structure": {"cell": {"a": 3.091, "c": 5.358}, "sites": [["W", "1a", 0, 0, 0], ["Cr", "1b", 0.5, 0.5, 0.289], ["Si", "1a", 0, 0, 0.5009], ["Si", "1b", 0.5, 0.5, 0.7554]], "relaxed_in": "r²SCAN", "starting_structure": "a calculated one from the Alexandria database"}, "ground_state": {"method": "r²SCAN", "program": "dft", "energy_above_hull_meV_per_atom": 86, "magnetic_order": "none"}, "notes_on_the_results": {"notes": ["By Löwdin's projections, Cr's d orbitals hold 5.40 electrons, and dxy + dx²−y² − (dxz + dyz)/2 − dz² is −0.11, with z along the axis of Vzz. These counts move charge from anions to cations, so they compare only between sites with like neighbours, and to about 0.03 electron. A positive imbalance makes Vzz more positive, but uneven p orbitals, which aren't counted, often outweigh it.", "At W, Si1 and Si2, a coarser mesh of k-points may change the gradient by up to a quarter, or by 0.04 × 10²¹ V/m² where it is small."]}, "run_times": {"this_property": ["r²SCAN single point with electric field gradients (4 atoms, 19,440 k-points): 23 s on 16 vCPUs (Intel Xeon).", "r²SCAN single point with electric field gradients (4 atoms, 7,436 k-points): 32 s on 4 vCPUs (Intel Xeon).", "r²SCAN single point (4 atoms, 4,050 k-points): 28 s on 4 vCPUs (Intel Xeon).", "Together these used 10 vCPU-minutes."]}}